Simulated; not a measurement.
{"formula": "K3Mn2Br3Cl4", "space_group": "Immm", "property": "Bader charges", "method": {"name": "r²SCAN+U+rVV10 (U = 1.7 eV on Mn), with Bader's analysis of the density", "program": "our DFT code", "known_error": "In our tests on over 100 crystals, our DFT code's and VASP's mean charges of an element differed by 0.01 e in the median, and by about 0.3 e at most, in perchlorates, where our DFT code's match a calculation with all the electrons."}, "notes": ["A Bader charge is not an oxidation state: in a salt it's usually smaller, and in an alloy it also counts how the atoms share the space.", "Our own script averages the atoms' charges, and gives any maximum of the density on a bond between two like atoms of a non-metal or metalloid to those atoms.", "The remaining notes are on the crystal's structure and ground state.", "In our tests on five chlorides and bromides, the gap in r²SCAN with a U was up to 1.5 eV too narrow.", "r²SCAN+U+rVV10 can choose the wrong magnetic order, or give one to a crystal that really has none."], "structure": {"cell": {"a": 4.989, "b": 5.295, "c": 26.014}, "sites": [["K", "2a", 0, 0, 0], ["K", "4i", 0, 0, 0.1826], ["Mn", "4i", 0, 0, 0.3942], ["Br", "2c", 0.5, 0.5, 0], ["Br", "4j", 0.5, 0, 0.0973], ["Cl", "4i", 0, 0, 0.2998], ["Cl", "4j", 0.5, 0, 0.3975]], "relaxed_in": "r²SCAN+U+rVV10 (U = 1.7 eV on Mn)", "starting_structure": "a calculated one from the Alexandria database"}, "values": {"mean_charges_e": {"K": 0.88, "Mn": 1.41, "Br": -0.75, "Cl": -0.8}, "mean_basin_volumes_Å3": {"K": 22.9, "Mn": 11.3, "Br": 35.7, "Cl": 34.5}}, "ground_state": {"method": "r²SCAN+U+rVV10", "program": "our DFT code", "energy_above_hull_meV_per_atom": 45, "magnetic_order": "antiferromagnetic"}, "notes_on_the_results": {"notes": ["The basins leave out 2% of the cell, where the density is under 0.001 electrons per bohr³."]}, "run_times": {"this_property": ["Our DFT code, r²SCAN+U+rVV10 single point with Bader charges (24 atoms, 60 k-points, spin-polarised): 59 s on 16 vCPUs (Intel Xeon)."]}}